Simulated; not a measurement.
{"formula": "Au2(Se2O5)(SeO3)2", "space_group": "C2/c", "property": "Mössbauer parameters", "of": {"nucleus": "197Au"}, "method": {"name": "r²SCAN", "program": "dft", "known_error": "Those of linear gold(I) were 11 to 38% too small, and those of square-planar gold(III) up to 1.9 mm/s off, most of all where the measured one is near zero."}, "notes": ["Spin–orbit coupling is left out, which can move the gradients at and beside Au. In our tests it moved some heavy elements' by next to nothing, and Bi's in Bi₂Se₃ by over half.", "Where the asymmetry is near 1, the signs and Vzz's axis say little.", "The remaining notes are on the crystal's structure and ground state.", "In our tests on compounds of Rh, Ir, Pd, Pt or Au with oxygen or a halogen, the gap in r²SCAN was typically 30 to 50% narrower than HSE06's, which may itself be too wide."], "values": {"sites": {"Au1": {"isomer_shift_mm_per_s": null, "quadrupole_splitting_mm_per_s": 0.73, "Vzz_1e21_V_per_m2": 6.05, "asymmetry": 0.93, "Vzz_axis": "at 80° to its shortest bond (to O)"}, "Au2": {"isomer_shift_mm_per_s": null, "quadrupole_splitting_mm_per_s": -0.53, "Vzz_1e21_V_per_m2": -4.46, "asymmetry": 0.87, "Vzz_axis": "at 18° to its shortest bond (to O)"}}}, "structure": {"cell": {"a": 20.503, "b": 4.189, "c": 13.412, "beta": 115.25}, "sites": [["Au", "4a", 0, 0, 0], ["Au", "4c", 0.25, 0.25, 0], ["Se", "8f", 0.0757, 0.2509, 0.2486], ["Se", "8f", 0.1675, 0.2377, 0.5877], ["O", "4e", 0, 0.0173, 0.25], ["O", "8f", 0.0342, 0.3575, 0.1096], ["O", "8f", 0.0966, 0.0102, 0.499], ["O", "8f", 0.1285, 0.0451, 0.7537], ["O", "8f", 0.1772, 0.4122, 0.4777], ["O", "8f", 0.2337, 0.0501, 0.1243]], "relaxed_in": "r²SCAN", "starting_structure": "a measured one from the Crystallography Open Database"}, "ground_state": {"method": "r²SCAN", "program": "dft", "energy_above_hull_meV_per_atom": 0, "magnetic_order": "none"}, "notes_on_the_results": {"notes": ["The parameters are for atoms at rest. Velocities are for the γ ray of 77.3 keV. The splitting has the sign of eQVzz, for the ground level's tabulated quadrupole moment Q of +547 mb (Stone, IAEA, INDC(NDS)-0833, 2021). A site's number counts its element's sites in the structure's order.", "At Au1 the isomer shift comes out as +0.15 mm/s.", "At Au2 the isomer shift comes out as +0.10 mm/s.", "By Löwdin's projections in the DFT code, Au1's d orbitals hold 8.98 electrons, and dxy + dx²−y² − (dxz + dyz)/2 − dz² is −0.64, with z along the axis of Vzz; Au2's d orbitals hold 8.99 electrons, and dxy + dx²−y² − (dxz + dyz)/2 − dz² is +0.28, with z along the axis of Vzz. These counts move charge from anions to cations, so they compare only between sites with like neighbours, and to about 0.03 electron. A positive imbalance makes Vzz more positive, but uneven p orbitals, which aren't counted, often outweigh it.", "The isomer shift is against a source in Pt, from the density at the nucleus by a straight line that is fitted to the measured shifts of 12 sites. It misses those by nearly a fifth of their range, so the shift isn't given as a value."]}, "run_times": {"this_property": ["r²SCAN single point with electric field gradients (34 atoms, 81 k-points): 2.1 min on 4 vCPUs (Intel Xeon).", "r²SCAN single point (34 atoms, 81 k-points): 20 s on 16 vCPUs (AMD EPYC).", "Together these used 14 vCPU-minutes."]}}